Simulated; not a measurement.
{"formula": "Bi1.5Ir0.5Te3", "space_group": "R-3m", "property": "random alloy", "of": {"alloy": "(Bi1-xIrx)2Te3", "x": 0.25}, "method": {"name": "r²SCAN+rVV10 on a special quasirandom cell of 60 atoms, at 0 K and without the entropy of mixing; the gap is HSE06's without spin–orbit coupling, from that cell's highest filled level to its lowest empty one", "program": "The DFT code, and icet 4.0 for the arrangement", "known_error": "In our tests on nine compounds of Pd, Pt or Ir without moments, none an oxide, fluoride or chloride, HSE06 missed the measured gap by 0.3 eV on average, either way."}, "notes": ["The gap is that of one small arrangement, whose outermost levels may lie on a few atoms, so it can differ in a larger cell.", "Spin–orbit coupling is left out, which may narrow the gap.", "The distances are means over each shared site's 6 nearest atoms.", "The formation energy is relative to rhombohedral Bi, fcc Ir and trigonal Te."], "caution": "Some of these results are doubtful; see the notes after them.", "structure": {"cell": {"a": 4.268, "c": 30.753}, "sites": [[{"Bi": 0.75, "Ir": 0.25}, "6c", 0, 0, 0.3969], ["Te", "3a", 0, 0, 0], ["Te", "6c", 0, 0, 0.2184]], "relaxed_in": "r²SCAN+rVV10", "starting_structure": "one between the relaxed Bi2Te3 and Ir2Te3, both begun in the structure of Bi2Te3, which is a measured one from the Crystallography Open Database"}, "values": {"band_gap_eV": 0.69, "mixing_energy_meV_per_atom": 24.4, "interaction_parameter_eV_per_shared_site": 0.325, "formation_energy_eV_per_atom": -0.193, "net_spin_moment_μB_per_atom": 0.0, "density_g_per_cm3": 8.14, "volume_Å3_per_atom": 32.34, "volume_above_vegards_law_percent": 2.0, "mean_nearest_neighbour_distances_Å": {"Bi–Te": 3.16, "Ir–Te": 2.73}}, "ground_state": {"method": "r²SCAN+rVV10", "program": "dft", "energy_above_hull_meV_per_atom": 93}, "notes_on_the_results": {"notes": ["Among measured and predicted phases the hull is of another form of Bi2Te3 (R-3m), IrTe2 (C2/m) and BiIrTe (P2_13), and lies 69 meV per atom below the end members in this structure, from which the mixing energy is taken.", "Neither end member was found to have moments, and the cell was started with parallel spins on Ir. Another cell, which was started without spin, gave a mixing energy of 24.4 meV per atom, at x = 0.25. No other start was tried, so a lower state may exist.", "The cell ended with next to no moment.", "The structure is the supercell's average, in Bi2Te3's symmetry, and the atoms lie up to 0.59 Å from its sites. A learned potential took the relaxation's first steps, and DFT finished it."]}, "run_times": {"this_property": ["r²SCAN+rVV10 single point, 3 runs (5 atoms): from 4 s (100 k-points) to 9 s (64 k-points, spin-polarised) on 4 vCPUs, summing to 18 s.", "r²SCAN+rVV10 relaxation, 4 runs (5 atoms): from 3 s (64 k-points, 2 steps) to 19 s (338 k-points, 6 steps) on 4 vCPUs, summing to 34 s.", "r²SCAN+rVV10 single point with band energies, 2 runs (5 atoms, 144 k-points): 6 s (bands at 23 k-points) and 8 s (bands at 94 k-points) on 4 vCPUs (AMD EPYC).", "r²SCAN+rVV10+SOC single point with band energies (5 atoms, 100 k-points, bands at 6 k-points): 7 s on 4 vCPUs (AMD EPYC).", "r²SCAN+rVV10+SOC single point with band energies (5 atoms, 100 k-points, with a search for the band edges over many further k-points): 13 s on 16 vCPUs (AMD EPYC).", "The learned potential PET-MAD, first guess at the structure, which DFT may not use (5 atoms): 10 s on 4 vCPUs (Intel Xeon).", "r²SCAN+rVV10 single point, 10 runs: from 6 s (5 atoms, 392 k-points, light settings) to 25 s (5 atoms, 338 k-points, spin-polarised, light settings) on 4 vCPUs (Intel Xeon), summing to 2.2 min.", "r²SCAN+rVV10 single point, 4 runs: from 9 s (10 atoms, 196 k-points, spin-polarised, light settings) to 4.9 min (60 atoms, 48 k-points) on 16 vCPUs (Intel Xeon), summing to 8.3 min.", "r²SCAN+rVV10 relaxation, 6 runs: from 13 s (5 atoms, 800 k-points, 7 steps) to 10 min (60 atoms, 3×3×3 k-mesh, spin-polarised, 5 steps) on 16 vCPUs, summing to 25 min.", "r²SCAN+rVV10 relaxation, 5 runs (5 atoms): from 9 s (121 k-points, 7 steps) to 50 s (100 k-points, spin-polarised, 7 steps) on 4 vCPUs (Intel Xeon), summing to 2.3 min.", "r²SCAN+rVV10 single point with band energies, 3 runs: from 11 s (5 atoms, 400 k-points, bands at 276 k-points) to 12 min (60 atoms, 3×3×3 k-mesh, bands at 83 k-points) on 16 vCPUs, summing to 14 min.", "The learned potential PET-OMat, relaxations of the shaken end members, with the choice of their supercell (60 atoms): 25 s on 4 vCPUs (Intel Xeon).", "icet and the learned potential PET-OMat, search for a special quasirandom structure, and its relaxation to start DFT from (60 atoms): 39 s on 4 vCPUs (Intel Xeon).", "r²SCAN+rVV10 relaxation, unconverged, 2 runs (60 atoms, 3×3×3 k-mesh, 6 steps): 11 min and 16 min (spin-polarised) on 16 vCPUs (Intel Xeon).", "HSE06 single point with band energies (60 atoms, 4 k-points, bands at 3 k-points): 4.3 min on 32 vCPUs (AMD EPYC).", "HSE06 single point (60 atoms, 4 k-points): 4.2 min on 32 vCPUs (Intel Xeon).", "Together these used 25 vCPU-hours.", "Of these, the runs added for a random alloy's supercell (methods run: r²SCAN+rVV10, a learned potential, HSE06) used 25 vCPU-hours.", "A calculation may also rest on runs that weren't added for it.", "Its runs, timed or not, include those on its pure end members."]}}